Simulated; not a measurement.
{"formula": "BiMgAuTe3", "space_group": "P2_1/m", "property": "phonon spectrum", "method": {"name": "harmonic phonons by finite displacements in r²SCAN+rVV10", "program": "Our DFT code for the forces and phonopy 4.13 for the interpolation, with our own scripts for the force constants and sums", "known_error": "In our tests of r²SCAN, 11 of 136 crystals with a measured structure had an imaginary mode, and in 7 crystals whose lowest mode was at 20i to 73i cm⁻¹, VASP's lay within 9 cm⁻¹ of it."}, "notes": ["The force constants are from frozen waves at 8 distinct wavevectors, on a superlattice that is at least 8 Å across. The softest waves were calculated again with more k-points.", "The electrons are smeared by 0.15 eV, which weakens any anomaly that comes from the Fermi surface.", "The zone's boundary is listed only where a wave doubles the cell.", "In a metal an imaginary mode can depend on the functional: in our test on a compound without moments, one of about 70i cm⁻¹ in r²SCAN was a real 75 in PBEsol.", "The k-points can move a metal's low modes far: in our tests a denser mesh raised one by half in one metal, and made a large imaginary one real in another.", "The dispersion's lines are in the reciprocal axes of the conventional cell, and run from Γ up to the wave that doubles the primitive cell. A point with * is interpolated, which is least sure for the lowest branches, and can make a real mode imaginary. On a superlattice under 10 Å across, a low mode with * can be off by half or more, as one was in our test of HfVGe. A mode with * that lies below the lowest calculated one may be the interpolation's own error.", "A negative frequency is an imaginary one.", "Wavevectors q are in the reciprocal axes of the conventional cell.", "The vibrations are calculated without spin–orbit coupling, which can shift them with such heavy atoms."], "caution": "Some of these results are doubtful; see the notes after them.", "structure": {"cell": {"a": 8.591, "b": 4.378, "c": 9.516, "beta": 100}, "sites": [["Bi", "2e", 0.1576, 0.25, 0.1848], ["Mg", "2e", 0.6501, 0.25, 0.1609], ["Au", "2e", 0.0984, 0.25, 0.5095], ["Te", "2e", 0.1061, 0.25, 0.8584], ["Te", "2e", 0.5911, 0.25, 0.8547], ["Te", "2e", 0.719, 0.25, 0.4626]], "relaxed_in": "r²SCAN+rVV10", "starting_structure": "a calculated one from the Alexandria database"}, "values": {"has_imaginary_modes": true, "most_imaginary_frequency_cm-1": -22, "most_imaginary_at": "q = (0, 1/2, 0)", "highest_frequency_cm-1": 264, "optical_frequencies_at_gamma_cm-1": [10, 24, 26, 29, 44, 47, 48, 58, 59, 61, 75, 78, 87, 89, 91, 93, 99, 102, 105, 106, 115, 116, 122, 123, 133, 133, 138, 142, 160, 162, 176, 257, 263], "frequencies_at_zone_boundary_cm-1": {"q = (0, 1/2, 0)": [-22, -22, 39, 39, 39, 39, 41, 41, 46, 46, 55, 55, 74, 74, 81, 81, 85, 85, 95, 95, 103, 103, 115, 115, 119, 119, 140, 140, 151, 151, 162, 162, 163, 163, 257, 257], "q = (1/2, 1/2, 0)": [-21, -21, 35, 35, 41, 41, 49, 49, 52, 52, 64, 64, 74, 74, 82, 82, 83, 83, 92, 92, 102, 102, 106, 106, 112, 112, 149, 149, 153, 153, 162, 162, 172, 172, 257, 257], "q = (0, 1/2, 1/2)": [-19, -19, 40, 40, 41, 41, 46, 46, 51, 51, 59, 59, 74, 74, 81, 81, 85, 85, 102, 102, 103, 103, 116, 116, 119, 119, 140, 140, 151, 151, 162, 162, 163, 163, 259, 259], "q = (1/2, 1/2, 1/2)": [-18, -18, 40, 40, 46, 46, 49, 49, 58, 58, 65, 65, 76, 76, 76, 76, 89, 89, 95, 95, 103, 103, 108, 108, 112, 112, 149, 149, 153, 153, 162, 162, 172, 172, 259, 259], "q = (1/2, 0, 0)": [2, 22, 25, 26, 38, 43, 45, 48, 51, 59, 61, 64, 67, 72, 74, 79, 85, 88, 88, 91, 96, 99, 103, 109, 121, 121, 130, 134, 142, 150, 151, 172, 176, 186, 259, 259], "q = (0, 0, 1/2)": [14, 14, 16, 21, 29, 32, 38, 43, 48, 52, 53, 62, 63, 76, 81, 82, 83, 91, 93, 99, 103, 105, 112, 115, 119, 121, 125, 134, 134, 137, 142, 160, 162, 176, 262, 264], "q = (1/2, 0, 1/2)": [15, 22, 36, 38, 41, 43, 44, 53, 54, 56, 63, 66, 68, 73, 80, 80, 86, 88, 90, 91, 95, 102, 106, 113, 121, 125, 128, 136, 142, 150, 151, 173, 176, 186, 259, 263]}, "dispersion_cm-1": {"(ζ, 0, 0)": {"ζ = 0": [0, 0, 0, 10, 25, 26, 29, 44, 47, 48, 58, 59, 61, 75, 78, 87, 89, 91, 93, 99, 102, 105, 106, 115, 116, 122, 123, 133, 133, 138, 142, 160, 162, 176, 257, 263], "ζ = 1/4*": [3, 14, 17, 21, 29, 35, 38, 45, 54, 56, 57, 59, 62, 78, 79, 83, 87, 89, 92, 97, 98, 100, 105, 112, 118, 121, 124, 133, 140, 143, 146, 164, 176, 177, 258, 261], "ζ = 3/8*": [-1, 20, 21, 27, 35, 41, 42, 45, 54, 59, 60, 62, 64, 74, 78, 80, 84, 88, 89, 94, 96, 100, 103, 111, 119, 122, 128, 134, 142, 147, 150, 170, 176, 183, 258, 260], "ζ = 1/2": [2, 22, 25, 26, 38, 43, 45, 48, 51, 59, 61, 64, 67, 72, 74, 79, 85, 88, 88, 91, 96, 99, 103, 109, 121, 121, 130, 134, 142, 150, 151, 172, 176, 186, 259, 259]}, "(0, ζ, 0)": {"ζ = 0": [0, 0, 0, 10, 25, 26, 29, 44, 47, 48, 58, 59, 61, 75, 78, 87, 89, 91, 93, 99, 102, 105, 106, 115, 116, 122, 123, 133, 133, 138, 142, 160, 162, 176, 257, 263], "ζ = 1/4*": [-14, 22, 26, 36, 40, 47, 50, 53, 55, 58, 59, 64, 70, 76, 80, 85, 90, 91, 94, 94, 97, 105, 110, 110, 116, 119, 131, 140, 143, 144, 145, 148, 158, 170, 257, 260], "ζ = 11/24*": [-23, -20, 37, 37, 39, 40, 43, 44, 46, 48, 54, 56, 72, 76, 81, 82, 85, 86, 95, 95, 102, 104, 115, 115, 117, 120, 140, 140, 148, 155, 161, 162, 162, 164, 257, 257], "ζ = 1/2": [-22, -22, 39, 39, 39, 39, 41, 41, 46, 46, 55, 55, 74, 74, 81, 81, 85, 85, 95, 95, 103, 103, 115, 115, 119, 119, 140, 140, 151, 151, 162, 162, 163, 163, 257, 257]}, "(0, 0, ζ)": {"ζ = 0": [0, 0, 0, 10, 25, 26, 29, 44, 47, 48, 58, 59, 61, 75, 78, 87, 89, 91, 93, 99, 102, 105, 106, 115, 116, 122, 123, 133, 133, 138, 142, 160, 162, 176, 257, 263], "ζ = 1/4*": [9, 9, 13, 23, 23, 28, 32, 46, 47, 48, 56, 59, 60, 76, 80, 86, 91, 91, 92, 100, 102, 105, 105, 115, 118, 121, 124, 133, 134, 137, 142, 160, 162, 176, 259, 263], "ζ = 1/2": [14, 14, 16, 21, 29, 32, 38, 43, 48, 52, 53, 62, 63, 76, 81, 82, 83, 91, 93, 99, 103, 105, 112, 115, 119, 121, 125, 134, 134, 137, 142, 160, 162, 176, 262, 264]}}, "density_of_states": {"bin_width_cm-1": 20, "percent_of_modes": [2, 7, 18, 10, 18, 13, 6, 10, 7, 0, 0, 0, 4, 2], "percent_imaginary": 2.7}, "mean_frequency_cm-1": null, "zero_point_energy_meV_per_atom": null, "vibrational_entropy_J_per_K_mol_atoms": null, "isochoric_heat_capacity_J_per_K_mol_atoms": null}, "ground_state": {"method": "r²SCAN+rVV10", "program": "our DFT code", "energy_above_hull_meV_per_atom": 99, "magnetic_order": "none"}, "notes_on_the_results": {"notes": ["There are imaginary modes at 4 of the 8 wavevectors that were calculated. The lowest calculated mode is 22i cm⁻¹ at q = (0, 1/2, 0). It has 73% of its kinetic energy on Au and 25% on Te. Au moves furthest. So the crystal, as calculated, would probably distort at 0 K, unless zero-point motion prevents it. Heat can make such a structure stable, which harmonic phonons can't show.", "The sums over the modes don't count as values, since they need every mode to be real. With every imaginary mode, which is 2.7% of all, taken as a real one of the same size, the sums over the zone give a mean frequency of 99 cm⁻¹, a zero-point energy of 18.5 meV per atom, and at 298 K an entropy of 48.5 and a heat capacity of 24.3 J/(K·mol of atoms). The lowest gap in the spectrum runs from 186 to 256 cm⁻¹."]}, "run_times": {"this_property": ["Our DFT code, r²SCAN+rVV10 single point, 125 runs: from 17 s (12 atoms, 192 k-points) to 4.2 min (24 atoms, 240 k-points) on 16 vCPUs, summing to 3.0 h.", "phonopy, phonon spectrum and thermal properties from given force constants (12 atoms): 2 s on 4 vCPUs (Intel Xeon).", "phonopy, phonon density of states from given force constants (12 atoms): 1 s on 4 vCPUs (Intel Xeon).", "phonopy, phonon dispersion from given force constants (12 atoms): 1 s on 4 vCPUs (Intel Xeon).", "Together these used 48 vCPU-hours."]}}